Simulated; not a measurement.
{"formula": "C12H9MnO3S", "space_group": "P2_1/m", "property": "effective masses", "method": {"name": "r²SCAN+rVV10 without spin–orbit coupling or phonons, as the bare bands' conductivity masses, averaged over each edge's carriers at 300 K", "program": "The DFT code and BoltzTraP2 26.3.1"}, "notes": ["A carrier's mass is the harmonic mean over directions.", "The distance to the next band is the least at one k-point, among the states within 0.1 eV of the edge.", "Coordinates of k are in the reciprocal axes of the conventional cell."], "caution": "Some of these results are doubtful; see the notes after them.", "values": {"electron_mass_mₑ": 2.7, "electron_masses_by_direction_mₑ": {"along b": 1.3, "at 20° from a": 4.4, "at 8° from [101]": 6.9}, "electron_density_of_states_mass_mₑ": 2.7, "effective_density_of_conduction_states_at_300_K_per_cm3": 1.1e+20, "conduction_bottom_at": "zone-boundary point k = (0, 0, 0.5)", "distance_to_the_next_conduction_band_eV": 0.24, "hole_mass_mₑ": 3.6, "hole_masses_by_direction_mₑ": {"along b": 1.7, "at 19° from [101]": 7.9, "at 6° from [10−1]": 8.7}, "hole_density_of_states_mass_mₑ": 3.6, "effective_density_of_valence_states_at_300_K_per_cm3": 1.7e+20, "valence_top_at": "zone-boundary point k = (0, 0, 0.5)", "distance_to_the_next_valence_band_eV": 0.1}, "structure": {"cell": {"a": 6.287, "b": 9.016, "c": 9.808, "beta": 96.66}, "sites": [["Mn", "2e", 0.0292, 0.25, 0.3818], ["H", "2e", 0.3655, 0.25, 0.5983], ["H", "4f", 0.1194, 0.6025, 0.1162], ["H", "4f", 0.2771, 0.5655, 0.982], ["H", "4f", 0.3232, 0.0075, 0.439], ["H", "4f", 0.4, 0.6114, 0.148], ["C", "2e", 0.3402, 0.25, 0.4875], ["C", "2e", 0.9187, 0.25, 0.5381], ["C", "4f", 0.138, 0.6004, 0.6828], ["C", "4f", 0.2675, 0.5507, 0.0914], ["C", "4f", 0.276, 0.1083, 0.1313], ["C", "4f", 0.2961, 0.1695, 0.2625], ["C", "4f", 0.3133, 0.1207, 0.4036], ["O", "2e", 0.8462, 0.25, 0.6414], ["O", "4f", 0.2392, 0.4995, 0.7241], ["S", "2e", 0.2618, 0.25, 0.0153]], "relaxed_in": "r²SCAN+rVV10", "starting_structure": "a measured one from the Crystallography Open Database"}, "ground_state": {"method": "r²SCAN+rVV10", "program": "dft", "energy_above_hull_meV_per_atom": 289, "magnetic_order": "none"}, "notes_on_the_results": {"notes": ["The remaining notes are on the crystal's structure and ground state.", "In our tests on crystals of molecules, so narrow a gap in r²SCAN+rVV10 was typically 25 to 40% narrower than HSE06's."], "on_the_method": {"known_error": "We have no test on crystals of molecules or on bands as narrow as its holes', whose masses depend strongly on the functional, and whose real carriers often hop as small polarons."}}, "run_times": {"this_property": ["r²SCAN+rVV10 single point with band energies, 5 runs (52 atoms, 24 k-points): from 24 s (bands at 38 k-points) to 76 s (bands at 223 k-points) on 16 vCPUs (Intel Xeon), summing to 4.3 min.", "BoltzTraP2, band interpolation and Boltzmann transport (52 atoms, 4 bands, 383 irreducible k-points): 3 s on 4 vCPUs (AMD EPYC).", "Together these used 68 vCPU-minutes."]}}